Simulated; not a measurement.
{"formula": "MgHgS2", "space_group": "Pna2_1", "property": "relaxed structure and formation energy", "method": {"name": "r²SCAN", "program": "dft", "known_error": "On compounds other than oxides and halides in our tests, it missed measured formation enthalpies by 0.06 eV per atom and volumes by 1.6% on average. Its competing phases and elements may have used one too. Put on one zero, their energies agreed within 0.13 meV per atom in nine of ten, but about one magnetic run in fifty ended in another state."}, "notes": ["A learned potential took the relaxation's first steps, and DFT finished it. No distortion of lower symmetry was looked for, except any that an order of spins or orbitals brings, so the crystal may be unstable against one.", "The values with spin–orbit coupling rest on a further run, with no atom moved. All the others leave it out.", "The hull is built from a list of measured and predicted phases of these elements, in the same method. Most of those were relaxed by a learned potential and then loosely by DFT, which in a few left the potential's cell as it was.", "A label such as S1 counts that element's sites, in the structure's order.", "The formation energy is relative to hcp Mg, solid Hg and orthorhombic S₈.", "The gap in r²SCAN is typically 20 to 30% too narrow, by our tests."], "values": {"formation_energy_eV_per_atom": -0.924, "energy_above_hull_meV_per_atom": 35, "cohesive_energy_eV_per_atom": 2.94, "band_gap_eV": 1.8, "gap_is_direct": true, "least_direct_gap_eV": 1.8, "density_g_per_cm3": 4.95, "volume_Å3_per_atom": 24.26, "magnetic_order": "none", "formation_energy_with_spin_orbit_eV_per_atom": -0.931, "band_gap_with_spin_orbit_eV": 1.78, "least_direct_gap_with_spin_orbit_eV": 1.78, "dimensions_of_bonding": 3, "is_polar": true, "nearest_neighbours_Å": {"Mg–S": 2.44, "Hg–S": 2.57}, "neighbours": {"Mg": "4 S (1 at 2.44 and 3 at 2.45 Å) [MgS₄ tetrahedron]", "Hg": "4 S at 2.57 Å [HgS₄ tetrahedron]", "S1": "2 Mg at 2.44 and 2.45 Å and 2 Hg at 2.57 Å", "S2": "2 Mg at 2.45 Å and 2 Hg at 2.57 Å"}, "lowest_mixture_of_other_formulas": [{"formula": "HgS", "space_group": "P3_221", "share_of_atoms": 0.5, "formation_energy_eV_per_atom": -0.24, "structure_is_from": "the Materials Project"}, {"formula": "MgS", "space_group": "Fm-3m", "share_of_atoms": 0.5, "formation_energy_eV_per_atom": -1.677, "structure_is_from": "the Materials Project"}], "energy_above_that_mixture_meV_per_atom": 35}, "structure": {"cell": {"a": 7.107, "b": 8.167, "c": 6.687}, "sites": [["Mg", "4a", 0.0837, 0.1247, 0], ["Hg", "4a", 0.0874, 0.624, 0.0017], ["S", "4a", 0.0745, 0.1175, 0.3661], ["S", "4a", 0.0894, 0.6334, 0.3859]], "relaxed_in": "r²SCAN", "before_relaxation": {"source": "a calculated one from the Alexandria database", "space_group": "Pna2_1", "cell": {"a": 7.171, "b": 8.238, "c": 6.74}, "sites": [["Mg", "4a", 0.0847, 0.125, 0], ["Hg", "4a", 0.0897, 0.6237, 0.0017], ["S", "4a", 0.0724, 0.1169, 0.3658], ["S", "4a", 0.089, 0.6338, 0.3868]]}}, "notes_on_the_results": {"notes": ["Through its 4 S, Mg shares corners with 4 Mg (Mg–S–Mg 113 to 114°) and 8 Hg. Through its 4 S, Hg shares corners with 8 Mg and 4 Hg (Hg–S–Hg 106°).", "Learned potentials relaxed some other structures of this formula and put them higher, and DFT didn't calculate them. The nearest is in space group Pmc2_1, and is estimated to lie about 70 meV per atom higher.", "The relaxed crystal is itself among the listed phases, one from Alexandria.", "No moments survive from a start with parallel spins.", "The band gap is direct, at Γ."]}, "run_times": {"relaxation_and_ground_state": ["The learned potential PET-MAD, first guess at the structure, which DFT may not use (16 atoms): 10 s on 4 vCPUs (Intel Xeon).", "r²SCAN single point, 3 runs (16 atoms): from 15 s (3×3×3 k-mesh) to 29 s (36 k-points, spin-polarised) on 4 vCPUs (AMD EPYC), summing to 71 s.", "r²SCAN relaxation (16 atoms, 36 k-points, 4 steps): 13 s on 16 vCPUs (AMD EPYC).", "r²SCAN single point with band energies (16 atoms, 36 k-points, bands at 72 k-points): 16 s on 16 vCPUs (AMD EPYC).", "r²SCAN single point with band energies (16 atoms, 36 k-points, bands at 5 k-points): 19 s on 4 vCPUs (AMD EPYC).", "r²SCAN+SOC single point with band energies (16 atoms, 3×3×3 k-mesh, bands at 14 k-points): 25 s on 16 vCPUs (AMD EPYC).", "Together these used 21 vCPU-minutes."]}}